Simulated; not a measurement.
{"property": "hyperfine couplings of a paramagnetic defect, as ESR and ENDOR would see them", "host": "hafnon, HfSiO₄", "formula": "HfSiO4", "defect": "Al on a site of Si next to F on a site of O", "symbol": "Al_Si–F_O", "charge": -1, "spin_S": "1/2", "method": "Every coupling is calculated by DFT, and not measured, in the plane-wave PAW program VASP 6.6.1 (a patched build), with the tensors as in Szász, Hornos, Marsman and Gali (Phys. Rev. B 88, 075202). Each is under its method's name: the screened hybrid HSE06; DD-PBE0, an unscreened hybrid with a share of 1/ε∞ = 0.269 of exact exchange (with ε∞ from r²SCAN in our DFT code); the meta-GGA r²SCAN; or the GGA PBEsol. With less exact exchange a trapped carrier tends to spread further. The cell has 180 sites, on r²SCAN's lattice from our DFT code, with the Γ point alone, a cutoff of 400 eV and the PAW files Al_GW, F, Hf_sv, O and Si_GW. The starting structure and the spin came from an earlier search over sites, shapes and spins, in r²SCAN and HSE06 in our DFT code. HSE06 relaxed it at that spin, aiming at forces under 0.05 eV/Å. Each method was then made self-consistent at that one structure and spin, from HSE06's orbitals. The contact term includes VASP's perturbative term for the core's polarisation at F and O, which VASP finds with a GGA's potential in every method. It leaves out the frozen core's polarisation at Al, Hf and Si. No quadrupole coupling is given for Hf, as the field gradient there depends too much on the PAW file or on spin–orbit coupling. The calculation is scalar-relativistic, with no spin–orbit coupling, and so has no g shift and no orbital term. It has no vibrations either. Nuclear spins, moments and abundances are from EasySpin's table, after Stone (IAEA INDC(NDS)-0658 and 0650).", "lab_check": "Couplings of a host's own d metal, or of a guest like it, with spin in its d shell are hardly checked, and may be as poor as those of other transition metals. For transition-metal guests' own nuclei, the method missed its check against 28 measured couplings: HSE06's median error in a coupling's size was 39%, with 8 within 30%. DD-PBE0's was 39%, r²SCAN's 51% and PBEsol's 48%. Even the 16 d³ and d⁵ ions of V to Fe, which have little orbital moment, were all too small in size in HSE06, by 30 to 57%. The 5 d⁷ and d⁸ ions of Co, Ni and Cu, whose orbital term is left out, were all too large, by 15 to 216%. For nuclei other than transition-metal guests' own, the method passed its check against 73 measured couplings of 45 centres: HSE06's median error in a coupling's size was 7%, with 65 within 30%. DD-PBE0's was 7%, r²SCAN's 10% and PBEsol's 19%. HSE06's median error in 16 measured quadrupole couplings' sizes was 8%, and 58 of 71 centres had the point group of their source's model. Signs weren't checked, and many of the measured values were read from abstracts or from others' tables. Another 8 measured centres have no finished calculation.", "known_error": "In tests in HSE06 on a few centres, the largest coupling of the atom with the most spin changed by up to 7% in a cell twice as large (5 centres, in SiC, AlN, Si₃N₄ and HfO₂), by up to 3% with a higher cutoff and finer grids (9 centres), and by under 1% when relaxed further (10). In the first two of those tests, weaker couplings changed by up to 11% and 6%. All of those were at the Γ point. For five more centres in smaller cells of InGaZnO₄, In₂O₃ and ZnO, three of them at a mean-value point, the higher cutoff and finer grids changed none by over 4%. In narrower gaps the spin reaches further, and the errors are larger: for Se⁺ in Si, in PBEsol, 512 sites on a mesh changed the nearest Si's coupling by about 20%, and a weaker one by over a factor of two. Each PAW file was tested on a few small radicals or free ions, against all-electron X2C in PySCF in the same functional, with the coupling's operator by our own code. Each isotope below has VASP's error in a for the worst test with s-like spin, and for the worst with pure p or d spin, whose a comes from polarisation alone, where there was such a test. Those errors are percentages of the all-electron HSE06 value, and a positive one lies on the side away from zero. With p or d spin, much of r²SCAN's and PBEsol's difference from HSE06 in a is this error in the core's treatment, so b and the atoms' spins compare the functionals more fairly. The field gradients weren't tested in that way. Quadrupole couplings of B, Zn, Ga, Ge and In may be somewhat off. Searching 61 defects again, with three times the random moves, found a lower state at 7 of their 183 stable charges (4%).", "definitions": "Couplings are for H = S·A·I, with the state's whole spin S, and include the sign of the isotope's magnetic moment. The isotropic part a is the contact term. The axial part b is half of the dipolar principal value of largest size, so an axial tensor has a + 2b along its axis and a − b across it. At g = 2, 28.0 MHz splits a line by 1 mT. Vzz is the electric field gradient's principal value of largest size, and η is |Vxx − Vyy|/|Vzz|. In the methods other than HSE06, b and Vzz are from the principal values whose axes lie nearest to HSE06's. An atom's spin is the net spin, in electrons, of all the space that is nearer to it than to any other atom, so a vacancy's is shared among its neighbours. The parts by angular momentum are those within its PAW sphere, which misses much of a diffuse orbital and can take in some of a neighbour's. Places are in Å from the defect's middle. They and the axes are in the Cartesian frame of the primitive cell below. A small v is a vacancy.", "notes": ["In the search this charge was never the lowest, at any Fermi level in the gap, so it would be seen only out of equilibrium, as after light or irradiation.", "Spin lies in the d shell of Hf. Except in high-spin d⁵ and octahedral d³, the missing orbital term can change its couplings by up to a factor of three, or even their sign.", "The quadrupole coupling of Al may be somewhat too small, through its PAW file."], "structure_in_HSE06": {"in_words": "One Al lies on a 4-fold site of Si, with 3 O at 1.70 Å and 1 F at 1.74 Å. One F lies on a 3-fold site of O, with 1 Al at 1.74 Å, 2 Hf at 2.23 to 2.35 Å and 8 O at 2.45 to 2.86 Å. Those two atoms are 1.74 Å apart.", "atoms_as_element_x_y_z_spin": ["Al 0.00 -0.66 -0.56 0.00", "F 0.00 0.66 0.56 0.05", "O -1.26 -0.53 -1.69 0.00", "O 0.00 -1.78 0.73 0.00", "O 1.27 -0.53 -1.69 0.00", "Hf 0.00 2.85 0.99 0.67", "Hf 0.00 -0.59 2.55 0.00", "O 0.00 1.52 2.90 0.01", "O -2.06 -0.49 2.07 0.00", "O 2.06 -0.49 2.07 0.00", "O -1.22 2.76 -0.95 0.01", "O 1.23 2.76 -0.95 0.01", "Hf 0.00 -0.51 -3.49 0.00"]}, "spin_on_all_atoms_by_element": {"HSE06": {"Al": 0.0, "F": 0.05, "Hf": 0.7, "O": 0.22, "Si": 0.03}, "DD-PBE0": {"Al": 0.0, "F": 0.05, "Hf": 0.7, "O": 0.22, "Si": 0.03}, "r²SCAN": {"Al": 0.0, "F": 0.04, "Hf": 0.72, "O": 0.21, "Si": 0.03}, "PBEsol": {"Al": 0.0, "F": 0.03, "Hf": 0.7, "O": 0.23, "Si": 0.04}}, "isotopes": {"¹⁹F": {"I": "1/2", "γ/2π_MHz/T": 40.078, "natural_abundance_percent": 100.0, "tests_on_radicals": {"with s-like spin": {"all_electron_a_in_HSE06_MHz": 999, "VASP's_error_percent": {"HSE06": -1, "r²SCAN": 7, "PBEsol": 0}}, "with pure p spin": {"all_electron_a_in_HSE06_MHz": 153, "VASP's_error_percent": {"HSE06": 32, "r²SCAN": 205, "PBEsol": 59}}, "VASP's_error_in_b_in_HSE06_percent": 1}}, "²⁷Al": {"I": "5/2", "γ/2π_MHz/T": 11.103, "Q_barn": 0.1466, "natural_abundance_percent": 100.0, "tests_on_radicals": {"with s-like spin": {"all_electron_a_in_HSE06_MHz": 640, "VASP's_error_percent": {"HSE06": -1, "r²SCAN": -5, "PBEsol": 0}}, "with pure p spin": {"all_electron_a_in_HSE06_MHz": -118, "VASP's_error_percent": {"HSE06": 4, "r²SCAN": 11, "PBEsol": -4}}, "VASP's_error_in_b_in_HSE06_percent": 0}}, "¹⁷⁷Hf": {"I": "7/2", "γ/2π_MHz/T": 1.728, "Q_barn": 3.37, "natural_abundance_percent": 18.6, "tests_on_radicals": {"with pure d spin": "none", "with s-like spin": {"all_electron_a_in_HSE06_MHz": 511, "VASP's_error_percent": {"HSE06": 10, "r²SCAN": 10, "PBEsol": 12}}, "VASP's_error_in_b_in_HSE06_percent": -7}}, "¹⁷O": {"I": "5/2", "γ/2π_MHz/T": -5.774, "Q_barn": -0.0256, "natural_abundance_percent": 0.038, "tests_on_radicals": {"with s-like spin": {"all_electron_a_in_HSE06_MHz": -275, "VASP's_error_percent": {"HSE06": 3, "r²SCAN": 15, "PBEsol": 6}}, "with pure p spin": {"all_electron_a_in_HSE06_MHz": -58.8, "VASP's_error_percent": {"HSE06": 5, "r²SCAN": 69, "PBEsol": 19}}, "VASP's_error_in_b_in_HSE06_percent": 2}}, "²⁹Si": {"I": "1/2", "γ/2π_MHz/T": -8.465, "natural_abundance_percent": 4.6832, "tests_on_radicals": {"with s-like spin": {"all_electron_a_in_HSE06_MHz": -416, "VASP's_error_percent": {"HSE06": 1, "r²SCAN": -5, "PBEsol": 2}}, "with pure p spin": {"all_electron_a_in_HSE06_MHz": -145, "VASP's_error_percent": {"HSE06": 3, "r²SCAN": -15, "PBEsol": 8}}, "VASP's_error_in_b_in_HSE06_percent": -1}}}, "about_the_shells": "No symmetry was imposed on the runs. The approximate point group has those of the crystal's operations that keep the nearby atoms within 0.07 Å (0.2 Å in a flexible network, if its bonds match), and the main spins and their couplings within 15%, in HSE06 or on a mesh if one was run. Spins and tensors are averaged over it, since the supercell and its k-point often have less symmetry than the defect. Where they split like nuclei by more than that, the group found is too low. A shell is the nuclei of one element that lie about as far from the defect's middle and whose principal values match within about 5% of the largest, by symmetry or by chance. Its values are their mean, and its place, neighbours and axis are those of one of them. Only the defect's own atoms, those with the most spin and the most strongly coupled are given, and none that lies nearly as close to the defect's image in the next cell. The values are for one frozen structure, whose spin can be gathered on fewer atoms than ESR finds. A real centre that hops or tunnels between like distortions shows their average, and one on another of the host's sites may differ.", "approximate_point_group": "Cs", "shells": [{"nucleus": "¹⁹F", "count": 1, "role": "the defect's own", "place_Å": "0.00 0.66 0.56", "from_the_nearest_atom_with_the_most_spin_Å": 2.23, "neighbours": "1 Al at 1.74 Å and 2 Hf at 2.23 to 2.35 Å", "spin_on_each_atom": {"HSE06": 0.046, "DD-PBE0": 0.047, "r²SCAN": 0.038, "PBEsol": 0.031}, "spin_in_its_sphere_in_HSE06": {"p": 0.005}, "isotropic_a_MHz": {"HSE06": -12.2, "DD-PBE0": -11.3, "r²SCAN": 15.4, "PBEsol": -12.0}, "core's_part_of_a_in_HSE06_MHz": -9.87, "axial_b_MHz": {"HSE06": 21.8, "DD-PBE0": 22.1, "r²SCAN": 17.7, "PBEsol": 13.8}, "principal_values_in_HSE06_MHz": [-35.5, -32.6, 31.4], "axis_of_b_in_HSE06": "1.00 0.00 0.00"}, {"nucleus": "²⁷Al", "count": 1, "role": "the defect's own", "place_Å": "0.00 -0.66 -0.56", "from_the_nearest_atom_with_the_most_spin_Å": 3.84, "neighbours": "3 O at 1.70 Å and 1 F at 1.74 Å", "spin_on_each_atom": {"HSE06": 0.001, "DD-PBE0": 0.001, "r²SCAN": 0.001, "PBEsol": 0.001}, "isotropic_a_MHz": {"HSE06": 0.01, "DD-PBE0": 0.0, "r²SCAN": 0.05, "PBEsol": -0.01}, "axial_b_MHz": {"HSE06": 0.25, "DD-PBE0": 0.26, "r²SCAN": 0.22, "PBEsol": 0.16}, "principal_values_in_HSE06_MHz": [0.51, -0.46, -0.01], "quadrupole_coupling_eQVzz/h_MHz": {"HSE06": 15.2, "DD-PBE0": 15.2, "r²SCAN": 14.7, "PBEsol": 15.0}, "η_in_HSE06": 0.87}, {"nucleus": "¹⁷⁷Hf", "count": 1, "role": "the one with the most spin in HSE06", "place_Å": "0.00 2.85 0.99", "neighbours": "7 O at 2.14 to 2.32 Å and 1 F at 2.23 Å", "spin_on_each_atom": {"HSE06": 0.672, "DD-PBE0": 0.678, "r²SCAN": 0.584, "PBEsol": 0.448}, "spin_in_its_sphere_in_HSE06": {"s": 0.002, "p": 0.004, "d": 0.66}, "isotropic_a_MHz": {"HSE06": -145, "DD-PBE0": -148, "r²SCAN": -132, "PBEsol": -63.2}, "axial_b_MHz": {"HSE06": -20.1, "DD-PBE0": -20.4, "r²SCAN": -14.7, "PBEsol": -14.4}, "principal_values_in_HSE06_MHz": [-185, -125, -124], "axis_of_b_in_HSE06": "0.00 0.00 1.00"}, {"nucleus": "¹⁷O", "count": 1, "place_Å": "0.01 4.95 0.59", "from_the_nearest_atom_with_the_most_spin_Å": 2.14, "neighbours": "1 Si at 1.60 Å and 2 Hf at 2.14 to 2.18 Å", "spin_on_each_atom": {"HSE06": 0.051, "DD-PBE0": 0.052, "r²SCAN": 0.043, "PBEsol": 0.038}, "spin_in_its_sphere_in_HSE06": {"s": -0.001, "p": 0.001}, "isotropic_a_MHz": {"HSE06": 8.52, "DD-PBE0": 8.2, "r²SCAN": 3.08, "PBEsol": 6.69}, "core's_part_of_a_in_HSE06_MHz": 0.53, "axial_b_MHz": {"HSE06": -2.17, "DD-PBE0": -2.28, "r²SCAN": -1.54, "PBEsol": -1.47}, "principal_values_in_HSE06_MHz": [10.9, 10.5, 4.19], "axis_of_b_in_HSE06": "1.00 0.00 0.00", "quadrupole_coupling_eQVzz/h_MHz": {"HSE06": 2.85, "DD-PBE0": 2.85, "r²SCAN": 2.57, "PBEsol": 2.58}, "η_in_HSE06": 0.99}, {"nucleus": "¹⁷O", "count": 2, "place_Å": "2.15 2.80 1.38", "from_the_nearest_atom_with_the_most_spin_Å": 2.18, "neighbours": "1 Si at 1.60 Å and 2 Hf at 2.18 to 2.19 Å", "spin_on_each_atom": {"HSE06": 0.047, "DD-PBE0": 0.048, "r²SCAN": 0.038, "PBEsol": 0.032}, "spin_in_its_sphere_in_HSE06": {"s": -0.001}, "isotropic_a_MHz": {"HSE06": 7.66, "DD-PBE0": 7.35, "r²SCAN": 2.5, "PBEsol": 5.82}, "core's_part_of_a_in_HSE06_MHz": 0.28, "axial_b_MHz": {"HSE06": -1.76, "DD-PBE0": -1.88, "r²SCAN": -1.05, "PBEsol": -0.68}, "principal_values_in_HSE06_MHz": [9.64, 9.2, 4.14], "axis_of_b_in_HSE06": "0.09 1.00 -0.02", "quadrupole_coupling_eQVzz/h_MHz": {"HSE06": 2.74, "DD-PBE0": 2.74, "r²SCAN": 2.44, "PBEsol": 2.41}, "η_in_HSE06": 0.99}, {"nucleus": "¹⁷O", "count": 2, "place_Å": "3.32 3.99 3.57", "from_the_nearest_atom_with_the_most_spin_Å": 4.35, "neighbours": "1 Si at 1.63 Å and 2 Hf at 2.11 to 2.25 Å", "spin_on_each_atom": {"HSE06": 0.001, "DD-PBE0": 0.001, "r²SCAN": 0.001, "PBEsol": 0.002}, "isotropic_a_MHz": {"HSE06": -2.48, "DD-PBE0": -2.28, "r²SCAN": -3.27, "PBEsol": -4.32}, "core's_part_of_a_in_HSE06_MHz": -0.03, "axial_b_MHz": {"HSE06": -0.15, "DD-PBE0": -0.16, "r²SCAN": -0.11, "PBEsol": -0.12}, "principal_values_in_HSE06_MHz": [-2.78, -2.36, -2.28], "axis_of_b_in_HSE06": "0.59 0.37 0.71", "quadrupole_coupling_eQVzz/h_MHz": {"HSE06": -2.82, "DD-PBE0": -2.83, "r²SCAN": -2.65, "PBEsol": -2.58}, "η_in_HSE06": 0.92}, {"nucleus": "²⁹Si", "count": 2, "place_Å": "3.32 2.78 2.47", "from_the_nearest_atom_with_the_most_spin_Å": 3.64, "neighbours": "4 O at 1.60 to 1.63 Å", "spin_on_each_atom": {"HSE06": 0.008, "DD-PBE0": 0.008, "r²SCAN": 0.009, "PBEsol": 0.009}, "spin_in_its_sphere_in_HSE06": {"p": 0.003, "d": 0.002}, "isotropic_a_MHz": {"HSE06": -0.77, "DD-PBE0": -0.68, "r²SCAN": -1.83, "PBEsol": -1.26}, "axial_b_MHz": {"HSE06": -1.0, "DD-PBE0": -0.94, "r²SCAN": -1.1, "PBEsol": -1.17}, "principal_values_in_HSE06_MHz": [-2.78, 0.61, -0.15], "axis_of_b_in_HSE06": "-0.05 0.99 -0.09"}, {"nucleus": "²⁹Si", "count": 1, "place_Å": "0.01 6.12 -0.51", "from_the_nearest_atom_with_the_most_spin_Å": 3.6, "neighbours": "4 O at 1.60 to 1.63 Å", "spin_on_each_atom": {"HSE06": 0.009, "DD-PBE0": 0.009, "r²SCAN": 0.01, "PBEsol": 0.011}, "spin_in_its_sphere_in_HSE06": {"p": 0.003, "d": 0.003}, "isotropic_a_MHz": {"HSE06": -0.57, "DD-PBE0": -0.47, "r²SCAN": -1.8, "PBEsol": -1.42}, "axial_b_MHz": {"HSE06": -1.09, "DD-PBE0": -1.03, "r²SCAN": -1.27, "PBEsol": -1.48}, "principal_values_in_HSE06_MHz": [-2.76, 0.91, 0.13], "axis_of_b_in_HSE06": "1.00 0.00 0.00"}], "agreement_between_methods": {"about": "Each is against HSE06. The overlap is 1 − Σ|s − s′|/Σ(|s| + |s′|) over all atoms, and is 1 where their spins are the same. The counts and the mean are over the shells above that have a principal value of 5 MHz or more in HSE06, and the mean is of the changes' sizes, in the principal value whose axis lies nearest to that of HSE06's largest. DD-PBE0 has nearly HSE06's share of exact exchange in this host, so their agreement is little test.", "DD-PBE0": {"overlap_of_the_atoms'_spins": 0.99, "shells_with_the_same_sign_of_a": "4 of 4", "same_strongest_shell": true, "mean_change_in_the_largest_principal_value_percent": 2}, "r²SCAN": {"overlap_of_the_atoms'_spins": 0.87, "shells_with_the_same_sign_of_a": "3 of 4", "same_strongest_shell": true, "mean_change_in_the_largest_principal_value_percent": 57}, "PBEsol": {"overlap_of_the_atoms'_spins": 0.7, "shells_with_the_same_sign_of_a": "4 of 4", "same_strongest_shell": true, "mean_change_in_the_largest_principal_value_percent": 31}}, "host_crystal": {"space_group": "I4_1/amd", "primitive_cell_Å": ["3.2906 3.2906 2.9854", "-3.2906 -3.2906 2.9854", "3.2906 -3.2906 -2.9854"], "supercell_matrix": [[3, 1, 1], [-1, 0, 2], [-2, -3, -2]], "nearest_image_Å": 13.7}, "run_times": ["a rough start in PBEsol or PBEsol+U, an HSE06 relaxation, and the couplings in HSE06 and then in the three other methods, in VASP (180 atoms): 11,066 s on 16 vCPUs (Intel Xeon)."]}